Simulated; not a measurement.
{"formula": "ScGaAl", "space_group": "Pnma", "property": "plasma frequency and Fermi velocity", "method": {"name": "r²SCAN", "program": "The DFT code and BoltzTraP2 26.3.1", "known_error": "In our tests on 28 metals, its plasma frequencies missed the measured ones by 13% in the median and were mostly too high, most of all in the magnets Fe and FeSn, at 1.7 and 2.6 times the measured."}, "notes": ["BoltzTraP2 interpolated the bands from 1080 irreducible k-points. The sums over the Fermi surface are at 300 K, without spin–orbit coupling. The plasma frequency is Drude's, unscreened. All electrons are taken to have one mean free path λ, which isn't calculated. Correlations that make electrons heavier are left out."], "structure": {"cell": {"a": 6.671, "b": 4.06, "c": 7.965}, "sites": [["Sc", "4c", 0.0163, 0.25, 0.1819], ["Ga", "4c", 0.2688, 0.25, 0.8863], ["Al", "4c", 0.1629, 0.25, 0.5692]], "relaxed_in": "r²SCAN", "starting_structure": "a calculated one from the Alexandria database"}, "values": {"plasma_frequency_eV": 3.46, "rms_fermi_velocity_1e5_m_per_s": 3.62, "resistivity_times_mean_free_path_1e-16_ohm_m2": 15.9, "lowest_plasma_frequency_eV": 3.12, "highest_plasma_frequency_eV": 3.62, "resistivity_times_mean_free_path_along_best_axis_1e-16_ohm_m2": 12.8, "resistivity_times_mean_free_path_along_worst_axis_1e-16_ohm_m2": 21.8}, "ground_state": {"method": "r²SCAN", "program": "dft", "energy_above_hull_meV_per_atom": 4, "magnetic_order": "none"}, "notes_on_the_results": {"notes": ["The plasma frequency is 3.62 eV along b, 3.61 along a and 3.12 along c, with a root mean square of 3.46. On their own k-mesh, these sums have 0.63 states per eV and atom at the Fermi level.", "The resistivity times λ is 12.8 × 10⁻¹⁶ Ω m² along a, 15.5 along b and 21.8 along c, with a harmonic mean of 15.9."]}, "run_times": {"this_property": ["r²SCAN single point with band energies, 7 runs (12 atoms, 224 k-points): from 9 s (bands at 69 k-points) to 30 s (bands at 1,080 k-points) on 16 vCPUs (AMD EPYC), summing to 2.0 min.", "BoltzTraP2, band interpolation and Boltzmann transport, 4 runs (12 atoms, 6 bands): from 2 s (69 irreducible k-points) to 7 s (1,080 irreducible k-points) on 4 vCPUs (Intel Xeon), summing to 16 s.", "Together these used 34 vCPU-minutes."]}}